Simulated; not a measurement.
{"material": "amorphous SiO₂/largely crystalline HfO₂ with an oxide layer of 50% Ba and 50% W", "family": "dipole layers between amorphous silica and largely crystalline hafnia", "design": {"dopant": "Ba", "codopant": "W", "share": 50}, "added_cations_1e14_per_cm2": {"Ba": 3.63, "W": 3.63}, "method": "Learned potentials made this structure. NEP89 quenched the two films, and PET-MAD relaxed them, and then, with every mass set to 25 u, melted the middle of the stack at 5000 K, held it at 3200 K for 4.5 ps, cooled it to 1400 K in 9 ps and then to 100 K, and relaxed it. r²SCAN at 500 eV (PAW, Γ point, dipole correction) then relaxed it for up to 12 steps, towards 0.12 eV/Å. Atoms tagged 0 stayed where the potentials put them, and those tagged 2 moved as one body. The undoped stacks' and crystalline oxides' values were calculated beforehand in the DFT code, with the same PAW files. A threshold shift is the vacuum step of a blank, which is the same stack with a layer of HfO₂, less this stack's.", "check_against_measurements": "This method missed its check: for six elements, differences between mean shifts were 0.32 V off, where 0.25 was allowed and predicting no change gives 0.44. That supports a large change's direction, and not its size. The other quantities are unchecked. No measured shift was compared for Ba. No measured shift was compared for W.", "limits": "There is no silicon channel, gate metal or fixed charge, and the layer was put at the interface by hand. The potentials have no explicit long-range electrostatics. PET-MAD's energies favour large dipoles more than r²SCAN's do, so it probably exaggerates differences between layers. The slab's free faces can set its gap. The melt's height is fixed by an assumed volume for each oxide, which the added thickness mostly repeats.", "note": "This is one small glass. Its step scatters from glass to glass by 0.6 to 1.2 V, depending on the layer, so only the mean of many is a prediction. A state's shares are as the DFT code divides it among the atoms, and another division would give other shares.", "zero_of_the_shifts": "The blank only adds HfO₂ to HfO₂, which should shift nothing, yet its vacuum step lies 0.26 ± 0.05 V from that of the stack with no layer, for an unknown cause. So the zero of these shifts is unsure by about that much, and those from the blank were mostly more negative than the measured ones.", "threshold_shift_of_all_cells_V": {"mean": -0.804, "standard_error": 0.086, "cells": 128, "mean_from_the_stack_with_no_layer": -0.54}, "r2SCAN": {"vacuum_step_hafnia_less_silica_eV": -0.875, "slab_gap_eV": 2.734, "highest_filled_state_shares": {"O": 0.97, "Si": 0.0, "Hf": 0.02, "W": 0.0, "Ba": 0.01}, "lowest_empty_state_shares": {"O": 0.42, "Si": 0.0, "Hf": 0.05, "W": 0.52, "Ba": 0.01}, "threshold_shift_V": -0.494, "largest_force_left_eV_per_angstrom": 0.249, "dopants": {"Ba": {"effective_coordination_number": 6.55, "oxygen_bond_angstrom": 2.707, "share_of_its_oxygens_on_Si": 0.3, "share_of_its_oxygens_on_Hf": 0.43}, "W": {"effective_coordination_number": 4.36, "oxygen_bond_angstrom": 1.827, "share_of_its_oxygens_on_Si": 0.11, "share_of_its_oxygens_on_Hf": 0.44}}, "Si_O_Si_bridges": 45, "oxygens_on_one_Si": 6, "O_O_bonds": 0}, "structure_from_the_learned_potentials": {"cell_angstrom": [10.5, 10.5, 30.0], "elements": "O O Si O O O O Si Si O O Si O O O Si O O Si Si Si O O Si O O O Si O O Si Si O O O O O Si Si O O O Si Si O O Si O O Si O O O O O O O O O Si O Si Si O O O O Si Si O O Si Hf O O O Hf Hf O O O Hf O Hf O Hf Hf O O Hf Hf O O O O Hf O O O O Hf Hf O Hf Hf O O O O O O O O O Hf Hf Hf Hf O O O O O Hf O O Hf O O O O Hf O O O Hf Hf O O O Hf O O O W Ba O O O O O O W O O O O Ba W Ba O O O W O Ba O O", "tags": "100010111010110001101101111100110011101101010001000101011110010100001000112212121111212222222122211212122112112211121222122111111112122211221221111111111111111111111111", "positions_angstrom": [[9.86, 2.552, 10.813], [0.514, 7.755, 8.076], [7.578, 5.099, 6.114], [5.448, 2.96, 7.469], [10.482, 0.012, 11.131], [6.96, 9.418, 5.897], [9.617, 8.269, 11.961], [8.256, 2.514, 11.205], [2.623, 0.557, 9.476], [1.35, 4.02, 5.53], [1.537, 9.312, 12.805], [0.034, 3.964, 6.514], [1.317, 1.497, 9.52], [4.232, 9.139, 12.727], [3.249, 5.728, 5.76], [6.077, 6.374, 8.368], [7.47, 6.648, 5.541], [9.798, 6.457, 9.774], [10.318, 1.171, 10.04], [3.808, 7.034, 6.524], [5.847, 3.467, 10.641], [7.424, 3.526, 10.211], [5.039, 7.69, 5.696], [6.619, 9.037, 15.238], [0.565, 6.167, 11.952], [7.936, 0.981, 10.658], [5.611, 1.816, 10.618], [6.646, 6.053, 11.489], [6.71, 7.757, 7.801], [0.316, 5.029, 7.706], [6.523, 0.55, 9.97], [2.856, 9.216, 11.892], [4.504, 6.445, 7.898], [2.979, 3.756, 7.601], [7.966, 9.237, 16.158], [3.021, 0.012, 10.939], [8.251, 6.006, 11.806], [4.164, 3.02, 8.426], [9.634, 6.753, 11.367], [10.092, 5.096, 17.079], [4.05, 3.232, 5.278], [1.853, 5.882, 9.642], [5.555, 2.891, 5.862], [10.441, 9.6, 12.485], [9.461, 0.794, 8.708], [3.743, 1.508, 8.834], [9.966, 0.881, 7.179], [6.089, 9.714, 10.865], [0.534, 10.145, 6.866], [2.902, 4.169, 6.01], [2.411, 9.718, 8.606], [6.293, 6.272, 9.936], [6.595, 4.036, 5.35], [5.878, 4.617, 11.872], [0.008, 2.388, 6.902], [6.626, 9.489, 13.648], [6.051, 7.358, 12.228], [2.98, 5.469, 12.151], [2.65, 7.828, 11.065], [0.559, 6.25, 8.717], [9.084, 4.483, 5.949], [5.804, 8.968, 12.327], [1.488, 8.949, 7.52], [4.616, 3.934, 9.696], [8.576, 0.774, 6.369], [6.12, 1.372, 5.687], [6.996, 5.216, 7.65], [7.029, 0.372, 6.623], [2.002, 6.362, 11.183], [2.605, 8.134, 6.634], [6.599, 0.377, 8.248], [6.583, 7.89, 6.177], [1.731, 2.058, 19.416], [3.023, 9.052, 20.915], [6.527, 5.458, 24.714], [1.608, 0.21, 22.908], [4.547, 3.71, 20.501], [2.719, 8.957, 23.19], [8.462, 5.432, 20.807], [9.385, 3.708, 22.71], [0.2, 8.944, 20.827], [2.006, 5.406, 19.247], [0.6, 2.285, 17.488], [9.374, 3.444, 20.688], [4.085, 1.96, 24.679], [1.794, 8.743, 19.364], [0.132, 0.207, 24.296], [4.138, 0.211, 22.714], [9.333, 1.96, 24.67], [2.722, 1.96, 23.199], [7.969, 5.457, 23.187], [9.332, 5.463, 24.666], [6.528, 8.953, 24.715], [2.933, 1.882, 21.068], [1.276, 1.958, 24.722], [5.384, 0.204, 24.299], [4.135, 3.707, 22.715], [9.945, 10.401, 13.76], [10.496, 7.81, 16.989], [6.854, 3.705, 22.908], [4.564, 7.277, 20.645], [5.382, 7.205, 24.293], [1.876, 7.438, 14.967], [5.383, 3.706, 24.3], [7.971, 1.957, 23.192], [8.429, 3.486, 18.794], [2.948, 5.408, 21.066], [1.605, 3.708, 22.909], [2.737, 9.217, 17.646], [5.609, 5.532, 20.89], [9.382, 7.207, 22.703], [6.855, 0.206, 22.905], [0.238, 1.94, 20.797], [5.653, 4.096, 18.834], [9.663, 0.182, 20.539], [0.13, 3.708, 24.298], [7.006, 9.116, 19.315], [2.719, 5.46, 23.193], [1.275, 5.46, 24.716], [9.387, 0.212, 22.708], [5.451, 10.201, 18.621], [4.133, 7.205, 22.709], [6.528, 1.954, 24.719], [4.483, 0.363, 20.51], [8.179, 8.912, 21.053], [8.477, 10.444, 18.989], [8.331, 7.194, 16.565], [8.262, 1.892, 21.107], [5.598, 9.073, 20.858], [3.438, 1.03, 18.738], [5.272, 1.803, 16.681], [0.13, 7.207, 24.29], [8.397, 7.484, 18.773], [1.602, 7.208, 22.898], [4.085, 8.956, 24.665], [7.969, 8.956, 23.185], [6.915, 5.492, 19.159], [3.228, 7.085, 19.148], [6.853, 7.207, 22.897], [1.277, 8.954, 24.715], [9.48, 7.356, 20.555], [9.334, 8.958, 24.66], [4.083, 5.46, 24.67], [0.883, 0.138, 19.141], [2.784, 4.585, 13.776], [4.195, 7.234, 16.695], [5.505, 1.981, 20.717], [0.646, 6.893, 19.54], [4.131, 4.919, 14.855], [2.895, 0.825, 16.009], [7.34, 5.555, 17.147], [6.572, 7.402, 15.401], [9.706, 3.44, 17.487], [9.551, 6.458, 15.087], [8.908, 2.84, 16.015], [1.222, 4.796, 14.642], [5.257, 9.644, 15.962], [0.49, 10.26, 16.314], [0.744, 6.527, 15.931], [10.351, 2.421, 13.659], [1.966, 5.808, 17.148], [5.894, 7.276, 18.975], [2.747, 2.906, 13.387], [4.242, 0.442, 17.076], [8.062, 2.775, 12.754], [6.47, 3.716, 15.397], [0.44, 4.003, 19.404], [3.029, 3.666, 19.07]]}, "structure_after_r2SCAN": {"cell_angstrom": [10.5, 10.5, 30.0], "elements": "O O Si O O O O Si Si O O Si O O O Si O O Si Si Si O O Si O O O Si O O Si Si O O O O O Si Si O O O Si Si O O Si O O Si O O O O O O O O O Si O Si Si O O O O Si Si O O Si Hf O O O Hf Hf O O O Hf O Hf O Hf Hf O O Hf Hf O O O O Hf O O O O Hf Hf O Hf Hf O O O O O O O O O Hf Hf Hf Hf O O O O O Hf O O Hf O O O O Hf O O O Hf Hf O O O Hf O O O W Ba O O O O O O W O O O O Ba W Ba O O O W O Ba O O", "tags": "100010111010110001101101111100110011101101010001000101011110010100001000112212121111212222222122211212122112112211121222122111111112122211221221111111111111111111111111", "positions_angstrom": [[9.873, 2.552, 10.736], [0.514, 7.755, 8.076], [7.578, 5.099, 6.114], [5.448, 2.96, 7.469], [10.519, 0.03, 11.121], [6.96, 9.418, 5.897], [9.666, 8.21, 11.82], [8.283, 2.475, 11.174], [2.632, 0.554, 9.478], [1.35, 4.02, 5.53], [1.531, 9.305, 12.801], [0.034, 3.964, 6.514], [1.329, 1.498, 9.482], [4.287, 9.184, 12.685], [3.249, 5.728, 5.76], [6.077, 6.374, 8.368], [7.47, 6.648, 5.541], [9.787, 6.376, 9.744], [10.342, 1.164, 10.007], [3.808, 7.034, 6.524], [5.871, 3.428, 10.616], [7.445, 3.475, 10.178], [5.039, 7.69, 5.696], [6.816, 8.571, 14.906], [0.634, 6.116, 11.87], [7.953, 0.939, 10.649], [5.633, 1.784, 10.614], [6.654, 6.0, 11.476], [6.71, 7.757, 7.801], [0.316, 5.029, 7.706], [6.541, 0.526, 9.952], [2.876, 9.225, 11.906], [4.504, 6.445, 7.898], [2.979, 3.756, 7.601], [7.998, 8.743, 16.056], [2.996, 0.027, 10.948], [8.26, 5.98, 11.792], [4.164, 3.02, 8.426], [9.669, 6.665, 11.337], [10.248, 4.936, 16.536], [4.05, 3.232, 5.278], [1.9, 5.938, 9.562], [5.555, 2.891, 5.862], [10.436, 9.517, 12.407], [9.461, 0.794, 8.708], [3.743, 1.508, 8.834], [9.966, 0.881, 7.179], [6.09, 9.66, 10.762], [0.534, 10.145, 6.866], [2.902, 4.169, 6.01], [2.411, 9.718, 8.606], [6.324, 6.203, 9.916], [6.595, 4.036, 5.35], [5.915, 4.55, 11.854], [0.008, 2.388, 6.902], [6.828, 9.344, 13.441], [5.956, 7.293, 12.128], [3.122, 5.417, 11.898], [2.674, 7.858, 11.053], [0.559, 6.25, 8.717], [9.084, 4.483, 5.949], [5.825, 8.913, 12.216], [1.488, 8.949, 7.52], [4.639, 3.916, 9.69], [8.576, 0.774, 6.369], [6.12, 1.372, 5.687], [6.996, 5.216, 7.65], [7.029, 0.372, 6.623], [2.07, 6.372, 11.113], [2.605, 8.134, 6.634], [6.599, 0.377, 8.248], [6.583, 7.89, 6.177], [2.101, 1.554, 18.807], [3.393, 8.56, 20.348], [6.876, 4.978, 24.135], [1.957, -0.27, 22.329], [4.823, 3.236, 19.932], [3.068, 8.477, 22.61], [8.767, 4.977, 20.284], [9.734, 3.228, 22.13], [0.563, 8.475, 20.272], [2.328, 4.934, 18.726], [0.898, 2.028, 16.987], [9.685, 2.979, 20.139], [4.434, 1.48, 24.099], [2.142, 8.235, 18.817], [0.482, -0.274, 23.716], [4.487, -0.269, 22.135], [9.683, 1.48, 24.09], [3.071, 1.48, 22.619], [8.318, 4.977, 22.607], [9.681, 4.982, 24.086], [6.878, 8.473, 24.135], [3.281, 1.447, 20.479], [1.625, 1.478, 24.143], [5.733, -0.276, 23.72], [4.485, 3.227, 22.135], [9.806, 10.252, 13.652], [11.072, 7.566, 16.47], [7.204, 3.225, 22.328], [4.963, 6.884, 20.087], [5.731, 6.725, 23.713], [2.436, 6.763, 14.346], [5.732, 3.226, 23.72], [8.32, 1.477, 22.612], [8.694, 3.147, 18.258], [3.23, 4.823, 20.521], [1.954, 3.228, 22.329], [3.304, 8.634, 17.224], [5.92, 5.065, 20.311], [9.732, 6.726, 22.124], [7.204, -0.274, 22.325], [0.584, 1.511, 20.162], [5.912, 3.657, 18.232], [10.043, -0.281, 19.989], [0.479, 3.228, 23.718], [7.372, 8.697, 18.638], [3.068, 4.979, 22.613], [1.624, 4.98, 24.137], [9.736, -0.269, 22.128], [5.843, 9.809, 18.094], [4.482, 6.725, 22.129], [6.877, 1.474, 24.139], [4.879, -0.092, 19.922], [8.542, 8.466, 20.431], [8.925, 10.011, 18.374], [8.634, 6.639, 16.043], [8.614, 1.401, 20.516], [5.998, 8.634, 20.28], [3.75, 0.509, 18.204], [5.414, 1.007, 15.933], [0.479, 6.727, 23.71], [8.788, 6.973, 18.18], [1.951, 6.728, 22.318], [4.434, 8.476, 24.085], [8.318, 8.476, 22.605], [7.217, 5.002, 18.64], [3.587, 6.551, 18.658], [7.202, 6.727, 22.318], [1.626, 8.474, 24.135], [9.81, 6.893, 19.989], [9.683, 8.478, 24.08], [4.432, 4.98, 24.09], [1.238, -0.358, 18.558], [2.996, 4.335, 13.402], [4.659, 6.477, 16.243], [5.85, 1.554, 20.15], [0.997, 6.437, 19.018], [4.377, 4.399, 14.486], [2.865, 0.192, 15.604], [7.539, 5.1, 16.579], [7.027, 6.958, 14.757], [10.036, 3.236, 17.025], [9.979, 6.286, 14.53], [9.225, 2.485, 15.626], [1.428, 4.326, 14.307], [5.341, 8.869, 15.526], [-0.076, 10.091, 16.169], [1.145, 6.212, 15.424], [10.658, 2.189, 13.363], [2.251, 5.361, 16.655], [6.274, 6.833, 18.425], [2.931, 2.744, 12.739], [4.293, -0.25, 16.51], [8.156, 2.696, 12.728], [6.646, 2.994, 15.018], [0.645, 3.689, 18.824], [3.309, 3.189, 18.456]]}, "run_times": ["melt and quench of 2 cells with the learned potential PET-MAD, 64 runs (168 atoms): 2,217 to 6,016 s each on 4 vCPUs (AMD EPYC, Intel Xeon).", "r²SCAN relaxation, 128 runs (168 atoms): 144 to 1,282 s each on 16 vCPUs (AMD EPYC, Intel Xeon).", "HSE06 single point, 4 runs (168 atoms): 447 to 1,241 s each on 16 vCPUs (AMD EPYC, Intel Xeon)."]}